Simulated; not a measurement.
{"formula": "BaIrBi3", "space_group": "Pmn2_1", "property": "orbital make-up of the electronic states", "method": {"name": "r²SCAN+rVV10, with Löwdin's projections of the states", "program": "our DFT code", "known_error": "In our tests on 61 crystals, our DFT code and VASP agreed within 0.05 eV on a centre and 1 point on a share nine times in ten, but another choice of orbitals often changes a share by 10 to 60% of itself, and typically moves a centre by 0.1 eV, or by 0.3 for an early metal's d and 0.7 for a metal's p."}, "notes": ["Our DFT code projects the states on free atoms' orbitals, made orthogonal by Löwdin's method, and our own script averages over energy, so counts and shares are approximate.", "A shell's centre is the mean energy of the middle 80% of its filled states, over all its element's atoms, and its marks are the means around their 10% and 90% points. Its count includes its share of the bonds, so a formally empty shell has one too.", "Energies are from the Fermi level, and states are counted down to −12 eV, or −17 for Ba 5p, Bi 6s and Bi 6p. A shell may have gaps between its marks, so its centre is a mean and needn't be a level. Weight in a distant band can pull a mark far out, and the centre too.", "Densities of states are of both spins, and are converged to about 5%, except beside narrow peaks and in dips. Those at the Fermi level are averaged over about 0.1 eV, so beside a steep edge they take in its tail.", "The rest of the states lies in shells that aren't named, such as most elements' outer s, or in no orbital, as between the atoms. Most metals' empty p shells aren't projected on, so their neighbours' counts and shares take in part of that weight.", "The empty d shell of Ba is projected on for the shares, and not for the counts.", "The d shell of Ba is wide enough to take in part of the neighbours' states, so its weight at the Fermi level can be too high.", "These states are calculated without spin–orbit coupling, which would split Ba 5p, Bi 6p and Ir 5d."], "structure": {"cell": {"a": 7.054, "b": 6.521, "c": 6.513}, "sites": [["Ba", "2a", 0, 0.1473, 0], ["Ir", "2a", 0, 0.5982, 0.2602], ["Bi", "2a", 0, 0.8823, 0.5503], ["Bi", "4b", 0.2457, 0.3334, 0.4541]], "relaxed_in": "r²SCAN+rVV10", "starting_structure": "a calculated one from the Alexandria database"}, "values": {"filled_shells": {"Ba 5p": {"electrons_per_atom": 6.0, "centre_eV": -13.97, "lower_mark_eV": -14.2, "upper_mark_eV": -13.1}, "Ir 5d": {"electrons_per_atom": 8.3, "centre_eV": -2.65, "lower_mark_eV": -4.2, "upper_mark_eV": -1.0}, "Bi 6s": {"electrons_per_atom": 1.8, "centre_eV": -11.13, "lower_mark_eV": -12.5, "upper_mark_eV": -7.3}, "Bi 6p": {"electrons_per_atom": 3.5, "centre_eV": -2.94, "lower_mark_eV": -5.9, "upper_mark_eV": -0.7}}, "states_at_the_fermi_level_per_eV_per_atom": 0.58, "mean_states_per_eV_per_atom_in_ranges_from_the_fermi_level": {"−1.5 to 0 eV": 0.55, "−0.3 to 0 eV": 0.6, "0 to 0.3 eV": 0.54, "0 to 1.5 eV": 0.48}, "shares_at_the_fermi_level_percent": {"Bi 6p": 52, "Ir 5d": 24, "Ba 5d": 11, "Bi 6s": 7, "the rest": 7}, "states_at_the_fermi_level_per_eV_per_atom_of_its_element": {"Ba 5d": 0.31, "Ir 5d": 0.69, "Bi 6s": 0.064, "Bi 6p": 0.5}}, "ground_state": {"method": "r²SCAN+rVV10", "program": "our DFT code", "energy_above_hull_meV_per_atom": 108, "magnetic_order": "none"}, "notes_on_the_results": {"notes": ["Within 1.5 eV of the Fermi level the density of states, per eV and atom and averaged over about 0.1 eV, is highest (0.89) at the lower end of that range. Within 1.5 eV of the Fermi level it is lowest (0.33) at +0.70 eV."]}, "run_times": {"this_property": ["Our DFT code, r²SCAN+rVV10 single point with density of states, 2 runs (10 atoms, 180 k-points, 10×10×10 k-mesh for the density of states): 51 to 76 s each on 16 vCPUs (AMD EPYC).", "Of these, the runs added for the analysis of the shells (methods run: r²SCAN+rVV10) used 14 vCPU-minutes.", "Of these, the runs added for the analysis of the Fermi level (methods run: r²SCAN+rVV10) used 20 vCPU-minutes.", "A calculation may also rest on runs that weren't added for it."]}}